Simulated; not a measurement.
{"formula": "Rh5CuAl4", "space_group": "P4/mmm", "property": "optical response and colour of a metal", "method": {"name": "r²SCAN", "program": "dft", "known_error": "In our tests on 21 metals, its reflectance near 633 nm missed the measured one by 4 percentage points in the median, but by 19 to 28 in copper, TiN and AuAl₂, and in an earlier test by 38 in VN."}, "notes": ["The spectrum is that of independent particles, without local fields or spin–orbit coupling. The free electrons' damping isn't calculated, but taken as 0.1 eV. The transitions between bands are smeared by 0.1 eV, and their lifetimes, which would smooth peaks and dips, are left out.", "A reflectance is a flat surface's at normal incidence, and the colour is that of its mirror reflection in daylight. They and ε are means over polarisations. The film is free-standing and has that mean ε, and the sunlight is AM1.5G. The sphere is far smaller than the wavelength, and a value for a range is a mean over photon energy.", "The lowest plasmon is taken as the first energy at which ε₁ rises through zero with an ε₂ under 2, or under 5 if that zero is sharp. The strongest peak of energy loss can lie far higher. Over 8 eV ε₁ often grazes zero, so the plasmon can be many eV wide, and another zero could have counted. Its energy hasn't been tested against measurement."], "values": {"unscreened_plasma_energy_of_free_electrons_eV": 4.24, "least_unscreened_plasma_energy_over_polarisations_eV": 3.62, "polarisation_of_plasmon_and_onset": "across c", "lowest_plasmon_eV": 19.7, "interband_onset_eV": null, "reflectance_percent": {"450 nm": 51, "550 nm": 50, "633 nm": 54, "650 nm": 55}, "permittivity_at_633_nm": {"ε1": -2.2, "ε2": 18}, "interband_ε2": {"0.5 eV": 34, "0.75 eV": 29, "1 eV": 27, "1.25 eV": 31, "1.5 eV": 25, "2 eV": 17, "3 eV": 12, "5 eV": 4.8}, "plasmonic_quality_−ε1/ε2_at_633_nm": 0.12, "colour_CIELAB": {"L*": 76, "a*": 4, "b*": 1, "C*": 4}, "sunlight_absorbed_by_an_opaque_piece_percent": 43, "daylight_through_a_10_nm_film_percent": 28, "width_of_hyperbolic_range_eV": 0.0, "absorption_of_a_small_sphere_in_water_um2_per_um3": {"400 to 700 nm": 17, "700 to 1350 nm": 5.4}, "mean_interband_ε2_from_800_to_2500_nm": 29}, "structure": {"cell": {"a": 2.972, "c": 14.828}, "sites": [["Rh", "1a", 0, 0, 0], ["Rh", "2g", 0, 0, 0.1993], ["Rh", "2g", 0, 0, 0.3979], ["Cu", "1d", 0.5, 0.5, 0.5], ["Al", "2h", 0.5, 0.5, 0.1017], ["Al", "2h", 0.5, 0.5, 0.3058]], "relaxed_in": "r²SCAN", "starting_structure": "a calculated one from the Open Quantum Materials Database"}, "ground_state": {"method": "r²SCAN", "program": "dft", "energy_above_hull_meV_per_atom": 26, "magnetic_order": "none"}, "notes_on_the_results": {"notes": ["The free electrons' plasma energy is 4.24 eV (4.5 across c and 3.6 along c). The plasmon is given for light polarised across c, where the crystal conducts best. That polarisation's ε₁ first rises through zero at 1.19 eV, but with an ε₂ of 27 that is too damped to count as a plasmon. The lowest zero that is sharp, or has little loss, is the plasmon at 19.70 eV.", "Up to 8 eV, the mean ε₂ of the transitions between bands has a local peak of 8.1 at 6.6 eV. For light polarised across c, the ε₂ of the transitions between bands is already over 1 at 0.3 eV, the lowest energy that is looked at, so no onset is given. A clear window, in which it stays under 1 just above the plasmon, is looked for only where the plasmon lies under 5 eV.", "Between 0.5 and 5 eV, a small sphere of it in water absorbs with its most prominent peak at 4.80 eV, where its cross-section for each volume is 64 μm² per μm³ and ε is 0.27 + 5.3i. The sphere's plasmon needs ε₁ near −3.5 and a small ε₂.", "From 2.30 eV to 2.78 eV, ε₁ is negative for one polarisation and positive for another, and that is the widest of several such stretches. But to count as hyperbolic it has to be larger in size than ε₂ in both, and no such range is 0.05 eV wide. Within that stretch it comes nearest at 2.67 eV, where ε is −2.1 + 15i across c and 2.2 + 15i along c."]}, "run_times": {"this_property": ["r²SCAN single point with independent-particle optics (10 atoms, 484 k-points, 242-point k-mesh for the optics, 126 bands, k·p interpolation between the k-points): 82 s on 4 vCPUs (AMD EPYC)."]}}